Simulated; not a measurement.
{"property": "migration barrier of a dopant or an impurity", "host": "Pt", "host_structure": "fcc", "guest": "Ti", "defect": "Ti on a site of Pt, paired with a vacancy of Pt", "definition": "The highest point of the lowest path that was found on which the guest can travel without end in at least one direction, counted from the defect's lowest form (a form is a relaxed local minimum). As for diffusion in equilibrium, the path needn't pass through that form, though a guest that starts there has to get out of it first. Only paths on which the vacancy stays within 4.0 Å of the guest's site count, so the path has any way that the vacancy needs round the guest as well as their exchange. It leaves out the energy to form the vacancy.", "method": "Plane-wave PAW DFT in our DFT code, on the host's r²SCAN lattice, with the supercell fixed and all atoms free. Forms were relaxed from many starts and joined by climbing-image elastic bands, in r²SCAN at 420 eV, in 108 sites with 2×2×2 k-points. In all it took 7 relaxations and 7 bands in r²SCAN. r²SCAN's barrier is from single points on the deciding structures, at 520 eV with 4×4×4 k-points. It has no spin polarisation. There is no zero-point, thermal, spin–orbit or added dispersion term.", "known_errors": "r²SCAN missed 10 measured activation energies of solutes in Cu and Al by 0.23 eV on average (at worst 0.56 too low). No other host was checked. The search can miss a lower form or path. A second one, with other random starts and twice the effort, moved 3 of 97 barriers by over 0.1 eV. VASP, on the same structures, came within 0.02 eV of 18 r²SCAN barriers of closed-shell defects in hosts with a gap, on average, and 0.11 at worst.", "doubts": ["Some of these results are doubtful; see the notes after them."], "migration_barrier_eV": {"r2SCAN": 1.63}, "r2SCAN_barrier_is_for_travel": "in all three dimensions", "highest_hop_in_which_the_guest_moves": {"top_over_the_lowest_form_eV": {"r2SCAN": 1.63}, "top_over_its_own_lower_end_in_r2SCAN_as_relaxed_eV": 1.49}, "diffusion_by_thermal_vacancies": {"about": "The activation energy is the formation energy, less the binding (positive if they attract), plus the migration barrier, all in r²SCAN.", "r2SCAN_vacancy_formation_eV": 0.58, "r2SCAN_binding_of_the_lowest_pair_eV": 0.02, "r2SCAN_activation_energy_eV": 2.19}, "directions": {"about": "These are r²SCAN's as relaxed, and those by extent count from form A. Directions and planes are in the conventional cell, and stand for their equivalents, which together may span more dimensions than one path does. All but the lowest had a lighter search, and so are upper bounds.", "r2SCAN_barriers_by_extent_of_travel_eV": {"in all three dimensions": 1.65}}, "path": {"about": "Structures and energies here are r²SCAN's as relaxed, before the final single points, and energies count from form A. A letter stands for all of a form's copies by symmetry, and a hop may be taken either way. Up to five of the lowest forms are listed, with those on the path. Other atoms than those named may lie well off their sites.", "forms": {"A": {"r2SCAN_energy_eV": 0.0, "is": "Ti on a site of Pt, with a site of Pt empty 3.9 Å from its own. Nearest to the guest are 12 Pt at 2.72 to 2.75 Å."}, "B": {"r2SCAN_energy_eV": 0.16, "is": "Ti on a site of Pt, with a site of Pt empty 2.8 Å from its own. Nearest to the guest are 11 Pt at 2.67 to 2.76 Å."}}, "hops": [{"hop": 1, "between": ["B", "A"], "largest_moves": "Pt by 2.6 Å", "r2SCAN_energies_along_it_eV": [0.16, 0.49, 1.27, 1.49, 1.16, 0.42, 0.0]}, {"hop": 2, "between": ["B", "B"], "largest_moves": "Ti by 2.7 Å", "r2SCAN_energies_along_it_eV": [0.16, 0.45, 1.23, 1.65, 1.23, 0.45, 0.16], "is_the_highest": true}], "a_sequence_of_hops_that_repeats": [1, 2, 1], "at_the_highest_saddle": "Nearest to the guest are 4 Pt at 2.47 Å and 4 Pt at 2.96 Å."}, "r2SCAN_as_relaxed_by_sites_in_the_supercell_eV": {"108": 1.65}, "structures": {"about": "The cells are the host's r²SCAN ones. The atoms are those within 4.5 Å of the guest, in Å from it, as r²SCAN relaxed them. The saddle needn't lie beside the lowest form.", "space_group": "Fm-3m (225)", "conventional_cell_ang": [[3.94, 0.0, 0.0], [0.0, 3.94, 0.0], [0.0, 0.0, 3.94]], "supercell_ang": [[0.0, 0.0, 11.82], [11.82, 0.0, 0.0], [0.0, 11.82, 0.0]], "lowest_form": ["Ti 0.00 0.00 0.00", "Pt 0.00 -1.93 1.93", "Pt 0.00 1.93 1.92", "Pt 0.00 -1.92 -1.93", "Pt 0.00 1.93 -1.93", "Pt -1.97 -1.89 0.00", "Pt -1.97 0.00 1.89", "Pt -1.97 1.89 0.00", "Pt -1.97 0.00 -1.89", "Pt 1.95 -1.94 0.00", "Pt 1.96 0.00 1.94", "Pt 1.95 1.94 0.00", "Pt 1.95 0.00 -1.94", "Pt 0.02 -3.95 0.00", "Pt 0.02 0.00 3.95", "Pt 0.02 0.00 -3.95", "Pt 0.02 3.96 0.00", "Pt 3.98 0.00 0.00"], "highest_saddle": ["Ti 0.00 0.00 0.00", "Pt 0.97 -0.97 2.05", "Pt -0.97 0.97 2.06", "Pt 0.97 -0.97 -2.06", "Pt -0.97 0.96 -2.06", "Pt -0.88 2.82 0.00", "Pt -2.82 0.88 0.00", "Pt 0.88 -2.82 0.00", "Pt 2.82 -0.88 0.00", "Pt -2.90 -0.98 1.95", "Pt 0.98 2.90 1.95", "Pt -0.98 -2.90 1.95", "Pt 2.90 0.98 1.95", "Pt 0.98 2.90 -1.96", "Pt -2.90 -0.98 -1.96", "Pt -0.98 -2.90 -1.96", "Pt 2.90 0.98 -1.96", "Pt 2.89 2.89 0.00", "Pt -2.89 -2.89 0.00", "Pt -1.00 -1.00 3.99", "Pt 1.00 1.00 3.99", "Pt -1.00 -1.00 -3.99", "Pt 1.00 1.00 -3.99"]}, "notes_on_the_results": {"doubts": ["The lowest form has the vacancy as far from the guest as the definition allows, so they may repel, and be kept together only by the definition. r²SCAN's barrier counts from a separation of 3.9 Å, and leaves out any work to bring the vacancy there."]}, "warnings_in_any_run_including_those_set_aside": {"cutoff_below_recommended": "The cutoff of 420 eV is below the recommended 500 eV."}, "run_times": ["a stretch of the search, which is many r²SCAN relaxations and elastic bands, in our DFT code (107 atoms): 6,217 s on 16 vCPUs (AMD EPYC).", "r²SCAN single point, at the higher cutoff and on the finer mesh, in our DFT code, 4 runs (107 atoms): 610 to 680 s each on 16 vCPUs (AMD EPYC).", "r²SCAN relaxation and single point of a cell without the pair, in our DFT code, 3 runs (107 to 108 atoms): 648 to 891 s each on 16 vCPUs (AMD EPYC)."]}